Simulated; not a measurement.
{"formula": "V3Cl8", "space_group": "C2/m", "property": "magnetic ground state among collinear orders", "method": {"name": "r²SCAN+U+rVV10 (U = 1 eV on V)", "program": "dft", "known_error": "On oxides and halides with a U in our tests, it told rightly whether a magnet has a net moment or is an antiferromagnet in 158 of 184, missed measured ordered moments by 0.3 μB on average, and gave an order to 10 of 11 that really have none. Its competing phases and elements may have used any of our builds. Put on one zero, their energies agreed within 0.13 meV per atom in nine of ten, but about one magnetic run in fifty ended in another state."}, "notes": ["The moments are spins alone, and a site's is that within a sphere whose radius is about 0.4 of its atom's shortest bond.", "A label such as V2 counts that element's sites, in the structure's order.", "In our tests on five chlorides and bromides, the gap in r²SCAN with a U was up to 1.5 eV too narrow.", "With a U, an order of the d orbitals can distort a crystal far more than it really does."], "caution": "Some of these results are doubtful; see the notes after them.", "structure": {"cell": {"a": 12.303, "b": 7.074, "c": 5.701, "beta": 90.29}, "sites": [["V", "2a", 0, 0, 0], ["V", "4e", 0.25, 0.25, 0], ["Cl", "4i", 0.1686, 0, 0.2455], ["Cl", "4i", 0.3261, 0, 0.7708], ["Cl", "8j", 0.0908, 0.2433, 0.7705]], "relaxed_in": "r²SCAN+U+rVV10 (U = 1 eV on V)", "starting_structure": "a guess, made by putting other elements into another crystal's structure, and relaxing or resizing it with learned potentials"}, "values": {"magnetic_order": "ferromagnetic", "kind_of_order_is_decided_in_this_method": false, "net_moment_μB_per_formula_unit": 7.0, "magnetisation_T": 0.33, "site_moments_μB": {"V2": 1.88, "V1": 2.32, "Cl3": -0.04}, "list_of_orders": [{"order": "parallel spins", "energy_meV_per_magnetic_atom": 0}, {"order": "spins opposed in none of the V2–V2 pairs at 3.54 Å, half at 5.70 Å and half of the V1–V1 pairs at 5.70 Å", "energy_meV_per_magnetic_atom": 0.5}, {"order": "spins opposed in none of the V2–V2 pairs at 3.54 Å, all at 5.70 Å and all of the V1–V1 pairs at 5.70 Å", "energy_meV_per_magnetic_atom": 1.0}, {"order": "spins opposed in all of the V2–V2 pairs at 3.54 Å, all at 5.70 Å and none of the V1–V1 pairs at 5.70 Å", "energy_meV_per_magnetic_atom": 12.4}]}, "ground_state": {"method": "r²SCAN+U+rVV10", "program": "dft", "energy_above_hull_meV_per_atom": 9}, "notes_on_the_results": {"notes": ["By their coarse meshes of k-points, the list's energies can be several meV off.", "The crystal's relaxation began in space group P-3m1 with 22 atoms in the primitive cell, and didn't keep that symmetry.", "The magnetic order is undecided, since the lowest states are too close to rank with confidence. One of them has opposed spins and no net moment, and the values are for another.", "This is the lowest state found from 28 collinear starts. The list's distances and energies, per V, are from rougher runs with fewer k-points, on the structure relaxed from parallel spins. With the two compared states relaxed and with the full k-points, the best other state of short period (spins opposed in none of the V2–V2 pairs at 3.54 Å, all at 5.70 Å and all of V1–V1 at 5.70 Å) lies 1.0 meV per V higher. An order that turns over less often, as with two layers up and two down, or unevenly, as with one spin in four, lies closer to parallel spins, at +0.5 meV per V with the full k-points, but isn't counted as the best other state. The list leaves out further states, from +7.7 up.", "The electrons with a U may settle in several states, and this is the lowest that a search found in this cell. The orbitals with a U have less symmetry than the starting structure, and the atoms were free to follow."]}}